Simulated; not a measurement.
{"formula": "IrAs3", "space_group": "Im-3", "property": "the elastic constants, and the bulk, shear and Young's moduli", "method": {"name": "small strains, starting from the crystal as relaxed in AM05", "program": "VASP 6.6.1", "run_in": "AM05", "as_run": ["VASP strained the relaxed crystal, in AM05."], "in_general": "The cell is strained slightly along each independent direction, its atoms are relaxed, and the elastic constants are read from the stresses, in the ground state's own method and magnetic order. The moduli are Hill's means for a dense polycrystal at 0 K. They say how a perfect crystal gives at first, and nothing of when it yields or breaks. Our DFT code, VASP or ABINIT gives the forces and stresses, and our own scripts fit the constants to them. Outside our DFT code they also relax the atoms, and they correct VASP's stress for its cutoff."}, "notes": ["VASP strained the relaxed crystal, in AM05."], "values": {"bulk_modulus_in_GPa": 144, "shear_modulus_in_GPa": 91, "Young's_modulus_in_GPa": 226}, "structure": {"cell": {"a": 8.471}, "sites": [["Ir", "8c", 0.25, 0.25, 0.25], ["As", "24g", 0, 0.1461, 0.348]], "relaxed_in": "AM05", "starting_structure": "a measured one from the Crystallography Open Database"}, "notes_on_the_results": {"notes": ["Elastic constants in GPa (atoms relaxed under strains of about 1%): C₁₁ = 277, C₁₂ = 77.5, C₄₄ = 85.7.", "A polycrystal, by Hill's mean: bulk modulus 144 GPa, shear modulus 91.0 GPa, Young's modulus 226 GPa, Poisson's ratio 0.24."]}, "run_times": {"this_calculation": ["The learned potential PET-OMat, finite-difference Hessian to precondition DFT's relaxation, 2 runs (16 atoms): 13 s each on 4 vCPUs (AMD EPYC).", "VASP, AM05 relaxation in a fixed cell for the elastic constants, 2 runs (16 atoms, 8×8×8 k-mesh, 3 steps): 17 to 21 min each on 32 vCPUs (AMD EPYC).", "Together these used 20 vCPU-hours."]}}